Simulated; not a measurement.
{"formula": "RhAsSe", "space_group": "P2_13", "property": "large polarons", "method": {"name": "r²SCAN, by Fröhlich's model and Feynman's solution of it, from the band masses, the Born charges and the vibrations at Γ", "program": "dft", "known_error": "In our tests on six simple semiconductors and halides, the electrons' coupling lay within 20% of the value that follows from measurements in five (listed by Devreese, arXiv:cond-mat/0004497) and was half of it in CuCl (whose measured phonon we took from memory), and holes, edges of d or f bands and compounds of Pb, Bi or Po weren't tested."}, "notes": ["Spin–orbit coupling is left out. Where an edge is made of the levels of As or Se, other than s levels, it can change that carrier's mass severalfold, and the other values change with the mass.", "Masses are in electron masses, at the polar phonons' energy from each band edge, and α is the Fröhlich coupling. The model leaves out short-range forces, which can trap a carrier whatever its α.", "Here k is in the reciprocal vectors of the cell that is given."], "caution": "Some of these results are doubtful; see the notes after them.", "values": {"electron_frohlich_coupling": 0.146, "electron_polaron_binding_meV": 4.5, "electron_polaron_mass_m_e": 0.55, "hole_frohlich_coupling": 0.118, "hole_polaron_binding_meV": 3.7, "hole_polaron_mass_m_e": 0.39, "mean_longitudinal_polar_phonon_meV": 31}, "structure": {"cell": {"a": 5.969}, "sites": [["Rh", "4a", 0.005, 0.005, 0.005], ["As", "4a", 0.6182, 0.6182, 0.6182], ["Se", "4a", 0.3828, 0.3828, 0.3828]], "relaxed_in": "r²SCAN", "starting_structure": "a calculated one from the Materials Project"}, "ground_state": {"method": "r²SCAN", "program": "dft", "energy_above_hull_meV_per_atom": 10, "magnetic_order": "none"}, "notes_on_the_results": {"notes": ["ε∞ is 18.74 and ε₀ is 22.5, and 1/ε∞ − 1/ε₀, as a mean over directions, is 0.00891. The longitudinal polar modes that screen most lie between 25 and 36 meV.", "Electrons, at a point near k = (0.45, 0.45, 0.45): the conductivity mass is 0.53, and α uses ⟨√m⟩² = 0.60. Summed over the polar modes, α is 0.15, and with a mean phonon of 31 meV the length √(ħ/2mω) is 14.3 Å. The polaron is bound by 4.5 meV, and its mass is 0.55. With the band's anisotropy, the coupling adds to the polaron's mass, to first order, as α = 0.17 would in a round band. By direction and band, the masses run from about 0.30 to 3.0 or more, so one mass stands for them only roughly. Another valley at a point near k = (0.21, 0.11, 0), 0.07 eV further from the gap, is left out.", "Holes, at a point near k = (0.4, 0, 0.37): the conductivity mass is 0.38, and α uses ⟨√m⟩² = 0.39. Summed over the polar modes, α is 0.12, and with a mean phonon of 31 meV the length √(ħ/2mω) is 17.7 Å. The polaron is bound by 3.7 meV, and its mass is 0.39.", "Each band within 0.12 eV of an edge is calculated out to 0.4 Å⁻¹ from it, and interpolated smoothly between the calculated directions. The conductivity mass is from the carriers' mean squared speed in those bands, by Boltzmann's weights. Their kT is set to two fifths of the phonons' energy, so that a parabolic band's current would be carried at that energy.", "For the coupling and the range of masses, a band is taken as a parabola in each direction, which understates α and the polaron's mass where it flattens further out. Where it doesn't reach the phonons' energy, the parabola is fitted where it comes nearest to that, and is rough. In the coupling, a split-off band counts by its Boltzmann factor at 300 K, or is left out if it's over 0.04 eV away and flat in some direction. A polaron's mass is the conductivity mass times the factor that Feynman's whole solution gives for the ellipsoid that best fits its band.", "With so narrow a calculated gap, ε∞ and a light band's mass can be far off, and the polarons' values with them.", "The remaining notes are on the crystal's structure and ground state.", "The crystal lies 10 meV per atom above another structure of this formula, one from Alexandria in space group Pca2_1.", "At its size, the gap in r²SCAN is typically 20 to 40% too narrow, by our tests, and can be under half the real one."]}, "run_times": {"this_property": ["r²SCAN DFPT Γ-point phonons, permittivity and Born charges with their ground state (12 atoms, 5×5×5 k-mesh, further k-points of its own for the field's response): 63 s on 16 vCPUs (AMD EPYC).", "r²SCAN single point with band energies, 2 runs (12 atoms, 54 k-points): 18 s (bands at 134 k-points) and 26 s (bands at 196 k-points) on 16 vCPUs (AMD EPYC).", "r²SCAN single point with band energies, 4 runs (12 atoms, 54 k-points): from 7 s (bands at 1 k-point) to 11 s (bands at 10 k-points) on 4 vCPUs (AMD EPYC), summing to 36 s.", "r²SCAN single point with band energies, 2 runs (12 atoms, 54 k-points): 32 s (bands at 10 k-points) and 2.0 min (bands at 169 k-points) on 4 vCPUs (Intel Xeon).", "Together these used 41 vCPU-minutes."]}}